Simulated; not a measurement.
{"formula": "La8AsP3Se4", "space_group": "R-3m", "property": "Bader charges", "method": {"name": "r²SCAN+rVV10, with Bader's analysis of the density", "program": "our DFT code", "known_error": "In our tests on over 100 crystals, our DFT code's and VASP's mean charges of an element differed by 0.01 e in the median, and by about 0.3 e at most, in perchlorates, where our DFT code's match a calculation with all the electrons."}, "notes": ["A Bader charge is not an oxidation state: in a salt it's usually smaller, and in an alloy it also counts how the atoms share the space.", "Our own script averages the atoms' charges, and gives any maximum of the density on a bond between two like atoms of a non-metal or metalloid to those atoms.", "Electrons between the atoms, as in an electride, count as an atom's unless the density has a maximum there."], "structure": {"cell": {"a": 8.574, "c": 21.181}, "sites": [["La", "6c", 0, 0, 0.2553], ["La", "18h", 0.1648, 0.8352, 0.5878], ["As", "3a", 0, 0, 0], ["P", "9e", 0.5, 0, 0], ["Se", "3b", 0, 0, 0.5], ["Se", "9d", 0.5, 0, 0.5]], "relaxed_in": "r²SCAN+rVV10", "starting_structure": "a calculated one from the Alexandria database"}, "values": {"mean_charges_e": {"La": 1.63, "As": -1.78, "P": -1.85, "Se": -1.43}, "mean_basin_volumes_Å3": {"La": 22.9, "As": 34.0, "P": 32.4, "Se": 33.7}}, "ground_state": {"method": "r²SCAN+rVV10", "program": "our DFT code", "energy_above_hull_meV_per_atom": 1, "magnetic_order": "none"}, "run_times": {"this_property": ["Our DFT code, r²SCAN+rVV10 single point with Bader charges (16 atoms, 8×8×8 k-mesh): 52 s on 16 vCPUs (Intel Xeon)."]}}